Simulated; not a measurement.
{"formula": "LaNiRhAs2", "space_group": "P4/nmm", "property": "band gap", "method": {"name": "HSE06, without phonons or spin–orbit coupling", "program": "dft", "known_error": "In our tests HSE06 closed several narrow gaps, of up to 0.3 eV, and an optical one of 0.75 eV. A zero can also be false where the real crystal has a lower symmetry."}, "notes": ["An atomic sphere holds only a third to three quarters of a 4d or 5d ion's spin."], "caution": "The crystal's structure or ground state is in some doubt; see the notes after the results.", "structure": {"origin_choice": 2, "cell": {"a": 4.265, "c": 9.704}, "sites": [["La", "2c", 0.25, 0.25, 0.2564], ["Ni", "2c", 0.25, 0.25, 0.6115], ["Rh", "2a", 0.75, 0.25, 0], ["As", "2b", 0.75, 0.25, 0.5], ["As", "2c", 0.25, 0.25, 0.8575]], "relaxed_in": "r²SCAN", "starting_structure": "a calculated one from the Open Quantum Materials Database"}, "values": {"band_gap_eV": 0.0, "sizes_of_the_largest_moments_within_atomic_spheres_μB": {"Rh": 0.3}}, "ground_state": {"method": "r²SCAN", "program": "dft", "energy_above_hull_meV_per_atom": 0, "band_gap_eV": 0.0, "magnetic_order": "antiferromagnetic", "kind_of_order_is_decided_in_this_method": false}, "notes_on_the_results": {"notes": ["The remaining notes are on the crystal's structure and ground state.", "The magnetic order is undecided, since the lowest states are too close to rank with confidence. DFT often gives a metal weak moments that the real one lacks, so this one's may not be real.", "In its magnetic order, a distortion strains the crystal by up to 0.3%, which is averaged out in the structure that is given."]}, "run_times": {"this_property": ["HSE06 single point with band energies (20 atoms, 64 k-points, bands at 12 k-points, spin-polarised): 28 min on 32 vCPUs (AMD EPYC)."]}}